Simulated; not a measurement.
{"formula": "SrNiIn4", "space_group": "Cmcm", "property": "surface energy and work function", "of": {"face": "(1 1 2)", "termination": "In, with Ni at 0.18 Å beneath it as cut"}, "method": {"name": "r²SCAN on a slab", "program": "dft", "known_error": "In our r²SCAN tests, work functions were 0.2 eV too low on average and up to 0.7 (37 faces of 16 crystals), and five elements' mean surface energies within 21% of measurement; compounds' are untested."}, "notes": ["The slab has no spin, so any moment that Ni would take up at the face is left out.", "The surface stress is rough: in our test on one face of a metal, it went from 0.8 to 1.9 N/m with the mesh and the thickness.", "The cut breaks 13.9 In–In (2.92 to 3.66 Å), 13.9 Sr–In (3.36 to 3.73 Å), 6.0 Ni–In (2.63 to 2.74 Å) and 2.0 Sr–Ni (3.47 Å) bonds per nm², for the two new faces together.", "The slab is bare and stoichiometric. A learned potential (PET-OMat) chose its cut and starting positions, from which r²SCAN relaxed it. A reconstruction may have been missed, and no other thickness was tried."], "structure": {"cell": {"a": 4.488, "b": 17.168, "c": 7.316}, "sites": [["Sr", "4c", 0, 0.3797, 0.25], ["Ni", "4c", 0, 0.7256, 0.25], ["In", "4a", 0, 0, 0], ["In", "4c", 0, 0.5769, 0.25], ["In", "8f", 0, 0.1906, 0.0502]], "relaxed_in": "r²SCAN", "starting_structure": "a calculated one from the Materials Project", "slab": {"atoms": 48, "thickness_A": 11.2, "surface_cell": {"a": 8.87, "b": 11.58, "gamma": 101.3}}}, "values": {"surface_energy_J_per_m2": 0.76, "work_function_eV": 3.73, "tensile_surface_stress_averaged_over_directions_N_per_m": 0.8, "outer_atoms_move_out_from_slab_middle_A": {"In": 0.0}}, "ground_state": {"method": "r²SCAN", "program": "dft", "energy_above_hull_meV_per_atom": 16, "magnetic_order": "none"}, "run_times": {"this_property": ["The learned potential PET-OMat, first guess at the structure, which DFT may not use (12 atoms): 11 s on 4 vCPUs (AMD EPYC).", "The learned potential PET-OMat, screening and relaxations of candidate slabs, 3 runs (at most 112 atoms): from 36 s (1 face) to 4.6 min (14 faces) on 16 vCPUs (AMD EPYC), summing to 6.1 min.", "r²SCAN relaxation in a fixed cell, 4 runs (cell with vacuum): from 44 s (24 atoms, 45 k-points, 5 steps) to 3.2 min (48 atoms, 20 k-points, 5 steps) on 16 vCPUs (AMD EPYC), summing to 5.9 min.", "r²SCAN single point, 3 runs: from 48 s (48 atoms, 56 k-points, cell with vacuum) to 2.5 min (48 atoms, 35 k-points, cell with vacuum) on 16 vCPUs, summing to 5.0 min.", "r²SCAN single point, 4 runs: from 76 s (12 atoms, 832 k-points) to 6.1 min (60 atoms, 32 k-points, cell with vacuum) on 4 vCPUs, summing to 14 min.", "r²SCAN single point (24 atoms, 448 k-points): 5 s on one H100 GPU.", "Together these used 5.5 vCPU-hours and 5 s of an H100.", "These runs were for 4 cuts of its faces together."]}}